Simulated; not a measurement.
{"formula": "MgMoO4", "space_group": "P2/c", "property": "core-level shift in X-ray photoemission", "of": {"line": "Mo 3d", "reference": "molybdenum, in space group 229"}, "method": {"name": "r²SCAN without spin–orbit coupling, with a core electron taken out of one atom in a supercell of 48 atoms, and the valence electrons relaxed (ΔSCF). Our own script subtracts the reference crystal's result", "program": "VASP 6.6.1, with our DFT code and pydefect 0.10.1 for a charged supercell's images", "known_error": "In our tests on 16 lines of oxides with a gap, 11 shifts were 0.4 to 1.5 eV above the measured ones, by 1.1 on average, and the others, which were Ti's and those of the narrow-gap Bi₂O₂Se, were up to 0.8 below them."}, "notes": ["The hole leaves the supercell charged. The screening part includes a correction of +0.58 eV for its periodic images, with the electrons' permittivity of 4.0 to 5.1 that our DFT code gives in r²SCAN.", "Counted from the valence band's top, as the known error's measurements of such crystals are too, a shift tells as much of that top as of the atom's charge. Counted from the Fermi level, as most spectra are, the line would lie higher by up to that top's real distance from the conduction band. The top is r²SCAN's, whose error differs between kinds of state, so a small shift between two crystals with unlike tops may be the functional's.", "A positive shift is a higher binding energy than the reference's. The initial-state part is from the level's depth in the ground state, and the screening part is positive where the hole is screened less well than in the reference. Satellites, vibrations and surfaces are left out.", "The level's depth is from the crystal's own cell, and the screening part from two runs of the supercell with the same settings, with the hole and without. There the hole's atom is a species of its own, and the others may have softer PAW files.", "The reference was calculated at its measured structure.", "The remaining notes are on the crystal's structure and ground state.", "The gap in r²SCAN is typically 20 to 30% too narrow, by our tests."], "caution": "The crystal's structure or ground state is in some doubt; see the notes after the results.", "values": {"binding_energy_from_the_valence_band_top_eV": 230.12, "binding_energy_shift_eV": 2.22, "initial_state_part_eV": 0.61, "screening_part_eV": 1.61, "counted_from": "the valence band's top", "reference_counted_from": "the Fermi level"}, "structure": {"cell": {"a": 4.691, "b": 5.701, "c": 4.884, "beta": 89.98}, "sites": [["Mg", "2e", 0, 0.177, 0.25], ["Mo", "2f", 0.5, 0.6895, 0.25], ["O", "4g", 0.2438, 0.1217, 0.5975], ["O", "4g", 0.2836, 0.3931, 0.0591]], "relaxed_in": "r²SCAN", "starting_structure": "a calculated one from the Materials Cloud three-dimensional crystals database, as copied in the data set Massive Atomic Diversity"}, "ground_state": {"method": "r²SCAN", "program": "our DFT code", "energy_above_hull_meV_per_atom": 6, "magnetic_order": "none"}, "notes_on_the_results": {"notes": ["The remaining notes are on the crystal's structure and ground state.", "The crystal lies 6 meV per atom above another structure of this formula, a measured one (COD 2300504) in space group C2/m."]}, "run_times": {"this_property": ["Our DFT code, r²SCAN DFPT permittivity and Born charges with their ground state (12 atoms, 150 k-points, further k-points of its own for the field's response): 9 s on 16 vCPUs (AMD EPYC).", "pydefect, image-charge correction: 1 s on 4 vCPUs (AMD EPYC).", "Its runs, timed or not, include those on its reference."]}}